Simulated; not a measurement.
{"material": "Ag(001) on NbC(001) (rock salt structure)", "family": "metal films on conducting carbides and nitrides", "design": {"metal": "Ag(001)", "substrate": "NbC(001)"}, "interface": "Ag(001) on NbC(001) (rock salt structure)", "metal_structure": "fcc", "model": "A clean film on a clean face, at 0 K. It is strained to a common cell with at least six of its atoms to a layer, and never to a smaller one or a multiple of that, even where the two lattices match, so it usually meets the face at many different sites. The work of adhesion is the work to part them, or twice the metal's surface energy if that is less. The contact angle follows from it by the Young–Dupré equation.", "method": "r²SCAN+rVV10 with PAW at 450 eV, in the DFT code. The learned potential PET-MAD searched for the face's reconstruction and the film's placing, and DFT relaxed the lowest that it found, with the ceramic's lower half held and the film's outer layers rigid. There is no dipole correction. Each material's crystal and surface energy, and an insulator's band edges, were calculated once beforehand, and aren't among this design's timed runs.", "check_against_measurements": {"summary": "The work of adhesion was compared with published wetting, mostly read at second hand (Samsonov 1980, Xiao 1996, Nicholas 1998, Frage 2002, and others). Nearly all is of liquid drops, whose works were divided by 0.78, the median ratio of the liquids' measured tensions to the calculated surface energies. Only six pairs on these crystals were scored, too few for a verdict. Changes between Ag, Cu, Co and Ni on TiN were 0.89 J/m² off, against 1.68 for predicting none. The one change of substrate was 2.7 J/m² off, against a single doubtful angle for Co on ZrN, so the least change is supported only for a change of metal. On TiN and TiC, Ag, Cu, Co and Sn came out 0.5 to 1.2 J/m² too high. Pairs that reacted in the laboratory or were disputed were left out, though some are allowed here, such as Co on TiC. The angle was not scored, and the height is unchecked. Those six are all on the rock salt structure. Two that were found later, Cu on Mo₂C and Ag on Ti₂SnC, were missed by 0.1 and 0.2 J/m². The second was calculated to wet fully, so its value is just twice silver's surface energy. The other structures are unchecked, as are films of Sb, Bi and compounds.", "properties": {"work of adhesion": {"bar": "missed, with an error in a change of 1.30 J/m² where at most 0.45 was allowed, on 4 independent changes where 8 were needed", "least_change_taken_as_resolved": "1.5 J/m²"}}}, "known_limit": "The work to part is the strained film's, while the metal's surface energy is the unstrained one. The contact angle, the cap on the work of adhesion and any interface energy therefore mix the two, and may be biased where the strain changes the film's area by over 5%, as it does in this cell. The size of that bias wasn't calculated.", "work_of_adhesion_J_per_m2": 1.64, "work_to_part_J_per_m2": 1.64, "work_to_part_before_sides_relax_J_per_m2": 1.75, "work_to_part_by_PET_MAD_J_per_m2": 1.09, "given_back_as_sides_relax_J_per_m2": {"film": 0.06, "ceramic": 0.04}, "contact_angle_degrees": 74, "metal_surface_energy_J_per_m2": 1.29, "ceramic_surface_energy_mean_of_both_faces_J_per_m2": 1.97, "first_layer_above_highest_ceramic_atom_angstrom": 2.44, "first_layer_to_nearest_ceramic_atom": {"Ag–Nb": {"least_angstrom": 2.85, "mean_angstrom": 2.93, "film_atoms": 9, "film_atoms_near_the_least": 9, "near_means_within_angstrom": 0.35}, "Ag–C": {"least_angstrom": 2.38, "mean_angstrom": 2.8, "film_atoms": 9, "film_atoms_near_the_least": 4, "near_means_within_angstrom": 0.35}}, "in_the_top_angstrom_of_a_cell_of_the_bare_face": "1 C and 1 Nb", "area_angstrom2": 80.1, "film_principal_strains": [0.0353, 0.0353], "angle_as_laid_between_film_shortest_in_plane_bond_and_face_shortest_repeat_degrees": 45.0, "k_mesh": [3, 3, 1], "structure_relaxed_by_PET_MAD": {"cell_angstrom": [[6.329, 6.329, 0.0], [-6.329, 6.329, 0.0], [0.0, 0.0, 26.264]], "elements": ["Nb", "Nb", "Nb", "Nb", "Nb", "Nb", "Nb", "Nb", "C", "C", "C", "C", "C", "C", "C", "C", "Nb", "Nb", "Nb", "Nb", "Nb", "Nb", "Nb", "Nb", "C", "C", "C", "C", "C", "C", "C", "C", "Nb", "Nb", "Nb", "Nb", "Nb", "Nb", "Nb", "Nb", "C", "C", "C", "C", "C", "C", "C", "C", "Nb", "Nb", "Nb", "Nb", "Nb", "Nb", "Nb", "Nb", "C", "C", "C", "C", "C", "C", "C", "C", "Ag", "Ag", "Ag", "Ag", "Ag", "Ag", "Ag", "Ag", "Ag", "Ag", "Ag", "Ag", "Ag", "Ag", "Ag", "Ag", "Ag", "Ag", "Ag", "Ag", "Ag", "Ag", "Ag", "Ag", "Ag", "Ag", "Ag", "Ag", "Ag", "Ag", "Ag", "Ag", "Ag", "Ag", "Ag", "Ag"], "positions_angstrom": [[-1.583, 4.746, 5.676], [-1.583, 7.911, 5.676], [1.582, 1.582, 5.676], [1.582, 4.746, 5.676], [1.582, 7.911, 5.676], [1.582, 11.076, 5.676], [4.746, 4.746, 5.676], [4.746, 7.911, 5.676], [-3.165, 6.328, 5.5], [-3.165, 9.492, 5.5], [-0.001, 3.163, 5.5], [-0.001, 6.328, 5.5], [-0.001, 9.492, 5.5], [-0.001, 12.657, 5.5], [3.164, 6.328, 5.5], [3.164, 9.492, 5.5], [-3.164, 3.164, 7.774], [-3.164, 6.329, 7.774], [0.0, 0.0, 7.774], [0.0, 3.164, 7.774], [-0.0, 6.329, 7.774], [0.0, 9.494, 7.774], [3.164, 3.164, 7.774], [3.164, 6.329, 7.774], [-1.582, 4.747, 7.774], [-1.582, 7.911, 7.774], [1.582, 1.582, 7.774], [1.582, 4.747, 7.774], [1.582, 7.911, 7.774], [-4.747, 4.747, 7.774], [4.747, 4.747, 7.774], [-1.582, 1.582, 7.774], [-1.592, 4.758, 9.963], [-1.592, 7.902, 9.963], [1.594, 1.571, 9.962], [1.59, 4.749, 9.972], [1.589, 7.909, 9.972], [-4.735, 4.758, 9.963], [4.747, 4.75, 9.972], [-1.582, 1.579, 9.972], [-3.163, 6.327, 10.06], [3.167, 3.165, 10.042], [0.002, 3.163, 10.022], [0.005, 6.327, 10.041], [0.002, 9.491, 10.022], [-0.0, -0.002, 10.043], [3.166, 6.327, 10.053], [-3.162, 3.16, 10.041], [-3.162, 3.17, 12.137], [-3.164, 6.33, 12.182], [-6.322, 6.33, 12.14], [0.001, 3.165, 12.107], [-0.005, 6.329, 12.135], [0.002, 9.494, 12.108], [-3.163, 9.486, 12.138], [3.166, 6.328, 12.157], [-1.581, 4.745, 12.326], [-1.58, 7.908, 12.325], [-4.745, 7.909, 12.323], [1.581, 4.742, 12.345], [1.581, 7.912, 12.346], [1.584, 11.073, 12.324], [-1.579, 11.071, 12.347], [4.75, 7.911, 12.346], [1.144, 12.649, 14.828], [3.188, 10.607, 14.83], [-1.138, 14.657, 14.628], [-1.141, 10.648, 14.627], [1.186, 8.319, 14.62], [-3.135, 12.652, 15.056], [3.186, 14.692, 14.826], [5.224, 12.649, 14.824], [1.19, 16.985, 14.62], [1.031, 14.811, 16.667], [3.19, 12.649, 16.813], [5.354, 10.49, 16.668], [-0.956, 12.648, 16.764], [1.03, 10.486, 16.667], [3.19, 8.501, 16.763], [-3.138, 10.468, 16.761], [-0.978, 8.477, 16.667], [1.01, 6.32, 16.758], [1.083, 12.648, 18.727], [3.193, 10.538, 18.727], [-1.027, 14.757, 18.727], [-1.027, 10.538, 18.727], [1.083, 8.428, 18.727], [-3.136, 12.648, 18.727], [3.193, 14.757, 18.727], [5.302, 12.648, 18.727], [1.083, 16.867, 18.727], [1.083, 14.757, 20.764], [3.193, 12.648, 20.764], [5.302, 10.538, 20.764], [-1.027, 12.648, 20.764], [1.083, 10.538, 20.764], [3.193, 8.428, 20.764], [-3.136, 10.538, 20.764], [-1.027, 8.428, 20.764], [1.083, 6.318, 20.764]]}, "structure_relaxed_by_DFT": {"cell_angstrom": [[6.329, 6.329, 0.0], [-6.329, 6.329, 0.0], [0.0, 0.0, 26.264]], "elements": ["Nb", "Nb", "Nb", "Nb", "Nb", "Nb", "Nb", "Nb", "C", "C", "C", "C", "C", "C", "C", "C", "Nb", "Nb", "Nb", "Nb", "Nb", "Nb", "Nb", "Nb", "C", "C", "C", "C", "C", "C", "C", "C", "Nb", "Nb", "Nb", "Nb", "Nb", "Nb", "Nb", "Nb", "C", "C", "C", "C", "C", "C", "C", "C", "Nb", "Nb", "Nb", "Nb", "Nb", "Nb", "Nb", "Nb", "C", "C", "C", "C", "C", "C", "C", "C", "Ag", "Ag", "Ag", "Ag", "Ag", "Ag", "Ag", "Ag", "Ag", "Ag", "Ag", "Ag", "Ag", "Ag", "Ag", "Ag", "Ag", "Ag", "Ag", "Ag", "Ag", "Ag", "Ag", "Ag", "Ag", "Ag", "Ag", "Ag", "Ag", "Ag", "Ag", "Ag", "Ag", "Ag", "Ag", "Ag"], "positions_angstrom": [[-1.583, 4.746, 5.676], [-1.583, 7.911, 5.676], [1.582, 1.582, 5.676], [1.582, 4.746, 5.676], [1.582, 7.911, 5.676], [1.582, 11.076, 5.676], [4.746, 4.746, 5.676], [4.746, 7.911, 5.676], [-3.165, 6.328, 5.5], [-3.165, 9.492, 5.5], [-0.001, 3.163, 5.5], [-0.001, 6.328, 5.5], [-0.001, 9.492, 5.5], [-0.001, 12.657, 5.5], [3.164, 6.328, 5.5], [3.164, 9.492, 5.5], [-3.164, 3.164, 7.774], [-3.164, 6.329, 7.774], [0.0, 0.0, 7.774], [0.0, 3.164, 7.774], [0.0, 6.329, 7.774], [0.0, 9.494, 7.774], [3.164, 3.164, 7.774], [3.164, 6.329, 7.774], [-1.582, 4.747, 7.774], [-1.582, 7.911, 7.774], [1.582, 1.582, 7.774], [1.582, 4.747, 7.774], [1.582, 7.911, 7.774], [-4.747, 4.747, 7.774], [4.747, 4.747, 7.774], [-1.582, 1.582, 7.774], [-1.617, 4.778, 9.954], [-1.617, 7.879, 9.954], [1.616, 1.547, 9.955], [1.61, 4.776, 9.935], [1.612, 7.879, 9.935], [-4.713, 4.782, 9.955], [4.715, 4.775, 9.936], [-1.616, 1.55, 9.936], [-3.164, 6.328, 10.085], [3.162, 3.164, 10.05], [-0.001, 3.161, 10.032], [-0.003, 6.329, 10.049], [0.001, 9.494, 10.032], [-0.002, -0.0, 10.05], [3.163, 6.327, 10.061], [-3.167, 3.164, 10.05], [-3.165, 3.159, 12.132], [-3.165, 6.328, 12.207], [-6.335, 6.328, 12.133], [-0.001, 3.164, 12.09], [0.003, 6.328, 12.131], [-0.0, 9.492, 12.09], [-3.166, 9.497, 12.133], [3.164, 6.328, 12.155], [-1.582, 4.745, 12.246], [-1.582, 7.911, 12.246], [-4.749, 7.911, 12.243], [1.575, 4.739, 12.292], [1.575, 7.917, 12.292], [1.58, 11.074, 12.244], [-1.576, 11.068, 12.293], [4.753, 7.917, 12.293], [1.143, 12.648, 14.788], [3.19, 10.606, 14.796], [-1.133, 14.662, 14.607], [-1.134, 10.64, 14.609], [1.17, 8.335, 14.604], [-3.144, 12.65, 15.0], [3.191, 14.693, 14.792], [5.231, 12.648, 14.8], [1.171, 16.966, 14.605], [1.027, 14.809, 16.613], [3.184, 12.65, 16.747], [5.349, 10.487, 16.618], [-0.965, 12.65, 16.695], [1.026, 10.489, 16.615], [3.185, 8.497, 16.696], [-3.144, 10.473, 16.695], [-0.981, 8.483, 16.617], [1.011, 6.321, 16.696], [1.077, 12.65, 18.62], [3.187, 10.54, 18.62], [-1.033, 14.759, 18.62], [-1.033, 10.54, 18.62], [1.077, 8.43, 18.62], [-3.142, 12.65, 18.62], [3.187, 14.759, 18.62], [5.296, 12.65, 18.62], [1.077, 16.869, 18.62], [1.077, 14.759, 20.657], [3.187, 12.65, 20.657], [5.296, 10.54, 20.657], [-1.033, 12.65, 20.657], [1.077, 10.54, 20.657], [3.187, 8.43, 20.657], [-3.142, 10.54, 20.657], [-1.033, 8.43, 20.657], [1.077, 6.32, 20.657]]}, "run_times": ["search of a film's placings with PET-MAD (100 atoms): 47 s on 16 vCPUs (AMD EPYC).", "r²SCAN+rVV10 relaxation of a slab, 5 runs (36 to 100 atoms): 52 to 306 s each on 16 vCPUs (AMD EPYC, Intel Xeon)."]}